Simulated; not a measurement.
{"title": "Cl* + H* → HCl(g), with one atom from each of two neighbouring top atoms that aren't dimerised (GeH–Cl and GeH–H) on otherwise H-covered Si(001)-2×1", "sort": "recombinative desorption", "process": "epitaxy on Si from the vapour, or its doping, pretreatment or contamination", "equation": "Cl* + H* → HCl(g)", "surface": "H-covered Si(001)-2×1: rows of dimers, of which one in eight is opened into two units like those of the dihydride. Each dangling bond bears H, except at the reacting site. The site is two neighbouring top atoms that aren't dimerised (Ge and Ge), of which the first bears Cl and the second H. Each also has an outer H. In this step one atom leaves each of the two, so that they can dimerise. Both can instead leave one of them, which for H₂ on Si has a far lower barrier, so this needn't be the face's own. In the equation, * marks a group on the surface.", "series": [{"series": "recombinative desorption, as the site changes (reaction: Cl* + H* → HCl(g); crystal: Si; face: (001)-2×1; cover of the other sites: H; site's atoms: Ge and Ge)", "what_changes": "the site", "here": "with one atom from each of two neighbouring top atoms that aren't dimerised (GeH–Cl and GeH–H)"}, {"series": "recombinative desorption, as the reaction changes (crystal: Si; face: (001)-2×1; cover of the other sites: H; site: two neighbouring top atoms that aren't dimerised; site's atoms: Ge and Ge)", "what_changes": "the reaction", "here": "Cl* + H* → HCl(g), with one atom from each of two neighbouring top atoms that aren't dimerised (GeH–Cl and GeH–H)"}, {"series": "recombinative desorption, as the site's atoms change (reaction: Cl* + H* → HCl(g); crystal: Si; face: (001)-2×1; cover of the other sites: H; site: two neighbouring top atoms that aren't dimerised)", "what_changes": "the site's atoms", "here": "with one atom from each of two neighbouring top atoms that aren't dimerised (GeH–Cl and GeH–H)"}], "method": {"slab": "The slab has 7 atomic layers, and was built at the bulk's r²SCAN+rVV10 lattice constants. Its lowest two layers are held, as is the underside's ending of H. The top's reconstruction and cover were chosen, and weren't tested against others. For this record DFT relaxed all but the 64 held atoms of the slab's 162 (Ge₂Si₁₁₀H₄₉Cl), in a periodic cell of 15.37 by 15.37 Å at 90° (2.36 nm²) that is 25 Å high.", "dft": "Plane-wave PAW DFT in our DFT code, with a cutoff of 510 eV (around which the plane waves fade out), the single k-point (0.25, 0.25), Gaussian smearing of 0.02 eV and a dipole correction. Each gas is one molecule in a box, at the same cutoff. Structures were converged on r²SCAN+rVV10's own forces, to 0.03 eV/Å unless a doubt says otherwise, by our optimiser, in which a learned potential only chooses the next point. Each energy is then a single point with a search for lower electronic states, magnetic ones included. The values in HSE06-D3(BJ), rev-vdW-DF2, RPBE and ωB97M-V are such single points on r²SCAN+rVV10's structures, and not those methods' own minima or saddles. RPBE has no dispersion term, so can put a state that dispersion binds, as it does a large adsorbed molecule, far too high.", "search": "Paths were searched with the potential PET-MAD (PET-MAD-S 1.6, learned from r²SCAN without spin), with D3(BJ) added. From 1 choice of reacting atoms it relaxed 95 poses with the bonds half made, tried to climb from 1 of them to saddles, and drove the bonds from 10 other starts, and found 11 paths, repeats included. One of the lowest paths was then tried in DFT. Each saddle has a negative curvature in DFT, and was followed down on both sides. A lower path, or another reaction altogether, may exist.", "clusters": "A value “on a cluster” is the slab's in ωB97M-V, plus the named method's less ωB97M-V's on H15ClGe2Si7, which is cut from each structure around the reacting atoms, with H on its 12 cut bonds. A gas is its own cluster. Those runs are our DFT code's, all-electron and scalar-relativistic, with the functionals in x2c-TZVPPall with added diffuse functions, and with no counterpoise correction. CCSD(T) is on restricted Hartree–Fock orbitals, with a frozen core and frozen natural orbitals, in x2c-TZVPPall, and MP2 adds the step to x2c-QZVPPall with diffuse functions, without extrapolating. Whatever the cluster leaves out, such as most of a molecule's binding by dispersion, stays the hybrid's. As a test of the cut, the change from r²SCAN+rVV10 to ωB97M-V in the barrier differs by 0.00 eV between cluster and slab, or 0% of that value.", "zero_point_terms": "They are harmonic, from the vibrations of 10 atoms at and around the reacting bonds, with all the others held. Each is for r²SCAN+rVV10's own states, and needn't suit a method whose value is between others."}, "known_errors": ["This sort of step missed our check against measurements. Against 6 measured barriers to the desorption of H₂ from Si, Ge and diamond, and of HCl and HBr from Ge, with zero-point terms added and the lowest of our mechanisms for each, r²SCAN+rVV10 was off by 0.33 eV on average (15% of their mean size), and too high in 4. On the same structures the error was 0.34 eV (15%) in HSE06-D3(BJ), 0.43 eV (19%) in rev-vdW-DF2, 0.49 eV (21%) in RPBE. Of 8 differences over 0.3 eV between those cases, r²SCAN+rVV10 had the right sign in 8, and was off by 0.63 eV (39%) on average. Most of the references rest on desorption peaks with an assumed prefactor, and are uncertain by about 15%. The largest misses, on diamond, are each for one mechanism. ", "In 94 random steps of this kind, a second search with two to four times the tries found a path more than 0.1 eV lower, or one with no barrier, in 6, where barriers averaged 1.0 eV. Six slower ones hadn't ended, and neither search can find a mechanism that wasn't among its routes.", "On our structures, mostly of non-metals, VASP's single points repeated 133 of r²SCAN+rVV10's barriers to 0.008 eV on average (1% of their mean size), and 159 reaction energies to 0.012 eV (1%). A finer k-mesh moved such values by under 0.01 eV on average (under 1%), and by 0.17 eV at most.", "Energies are electronic ones, extrapolated to no smearing, with no zero-point, thermal or entropy terms and no spin–orbit coupling. They hold for this slab and coverage, and the slab's size wasn't varied for this case."], "doubts": ["Some of these results are doubtful; see the notes after them."], "reacting_bonds": {"site_and_mechanism": "the two groups join and leave", "bonds_to_form": ["Cl162–H161"], "bonds_to_break": ["Ge12–H161"], "pairs_that_the_search_drew_together": ["Ge11–Ge12"], "bonds_free_to_break_or_stay": ["Ge11–Cl162"]}, "outcome": "One saddle was found on the path.", "values": [{"quantity": "barrier", "definition": "The energy of the saddle less that of the surface before the step. The path itself starts 1.38 eV above the latter, and no barrier between those two was calculated.", "eV": {"r²SCAN+rVV10": 1.68, "CCSD(T) on a cluster": 1.94, "HSE06-D3(BJ)": 1.76, "rev-vdW-DF2": 1.54, "RPBE": 1.59, "ωB97M-V": 1.92}, "agreement": "The slab's 4 methods with dispersion span 0.38 eV, or 23% of r²SCAN+rVV10's value.", "zero_point_term_to_add_eV": {"r²SCAN+rVV10": -0.09}}, {"quantity": "reverse barrier", "definition": "The energy of the saddle less that of the path's end.", "eV": {"r²SCAN+rVV10": 1.37, "CCSD(T) on a cluster": 1.69, "HSE06-D3(BJ)": 1.47, "rev-vdW-DF2": 1.25, "RPBE": 1.53, "ωB97M-V": 1.59}, "agreement": "The slab's 4 methods with dispersion span 0.34 eV, or 25% of r²SCAN+rVV10's value.", "zero_point_term_to_add_eV": {"r²SCAN+rVV10": -0.05}}, {"quantity": "reaction energy", "definition": "The energy of the products apart less that of the surface before the step. It's negative where the step releases energy. The surface after was relaxed from this path's end, and may not be in its lowest form.", "eV": {"r²SCAN+rVV10": 0.45, "CCSD(T) on a cluster": 0.4, "HSE06-D3(BJ)": 0.46, "rev-vdW-DF2": 0.41, "RPBE": -0.01, "ωB97M-V": 0.48}, "agreement": "The slab's 4 methods with dispersion agree on the sign, and span 0.07 eV, or 16% of r²SCAN+rVV10's value.", "zero_point_term_to_add_eV": {"r²SCAN+rVV10": -0.06}}, {"quantity": "reaction energy before anything leaves", "definition": "The energy of the path's end less that of the surface before the step.", "eV": {"r²SCAN+rVV10": 0.32, "CCSD(T) on a cluster": 0.25, "HSE06-D3(BJ)": 0.29, "rev-vdW-DF2": 0.29, "RPBE": 0.06, "ωB97M-V": 0.33}, "agreement": "The slab's 4 methods with dispersion agree on the sign, and span 0.04 eV, or 13% of r²SCAN+rVV10's value. RPBE, without dispersion, has the same sign as r²SCAN+rVV10.", "zero_point_term_to_add_eV": {"r²SCAN+rVV10": -0.04}}, {"quantity": "desorption energy of what leaves", "definition": "The energy of the products apart less that of the path's end. It includes the surface's relaxation afterwards, and no barrier to it was searched for.", "eV": {"r²SCAN+rVV10": 0.13, "CCSD(T) on a cluster": 0.15, "HSE06-D3(BJ)": 0.17, "rev-vdW-DF2": 0.12, "RPBE": -0.08, "ωB97M-V": 0.15}, "agreement": "The slab's 4 methods with dispersion agree on the sign, and span 0.05 eV, or 38% of r²SCAN+rVV10's value. RPBE, without dispersion, has the opposite sign to r²SCAN+rVV10.", "zero_point_term_to_add_eV": {"r²SCAN+rVV10": -0.01}}], "rate_constants": {"about": "log₁₀ of rates in s⁻¹ over one saddle at one site, by harmonic transition-state theory. Each takes its method's energies, and r²SCAN+rVV10's quantum vibrations of the atoms that the zero-point terms cover, with those under 50 cm⁻¹ raised to that. The spread is that of the methods with dispersion. It isn't the whole error, since tunnelling, other paths, anharmonic motion and the other atoms' entropy are left out. None is given where a barrier is too low for the theory, or from a molecule that the method binds by under 3kT. They haven't been checked against measurements, and aren't rates of growth or etching.", "tables": [{"of": "From the surface before the step over the saddle.", "rates": [{"celsius": 400, "log10_per_second": {"r²SCAN+rVV10": 0.7, "CCSD(T) on a cluster": -1.2, "HSE06-D3(BJ)": 0.1, "rev-vdW-DF2": 1.8, "RPBE": 1.4, "ωB97M-V": -1.1}, "spread_in_decades": 3.0}, {"celsius": 600, "log10_per_second": {"r²SCAN+rVV10": 3.5, "CCSD(T) on a cluster": 2.1, "HSE06-D3(BJ)": 3.1, "rev-vdW-DF2": 4.4, "RPBE": 4.0, "ωB97M-V": 2.1}, "spread_in_decades": 2.3}, {"celsius": 800, "log10_per_second": {"r²SCAN+rVV10": 5.3, "CCSD(T) on a cluster": 4.1, "HSE06-D3(BJ)": 4.9, "rev-vdW-DF2": 6.0, "RPBE": 5.7, "ωB97M-V": 4.2}, "spread_in_decades": 1.9}, {"celsius": 1000, "log10_per_second": {"r²SCAN+rVV10": 6.5, "CCSD(T) on a cluster": 5.5, "HSE06-D3(BJ)": 6.2, "rev-vdW-DF2": 7.1, "RPBE": 6.9, "ωB97M-V": 5.6}, "spread_in_decades": 1.6}]}]}, "states": {"about": "All of these are r²SCAN+rVV10's, unless a key names another method. An atom's number is its place in the cell, and a bonded neighbour is any atom within about 1.3 times the sum of the covalent radii, which at a saddle can be a mere contact. Energies count from the surface before the step, with any arriving gas far away. An imaginary wavenumber is from DFT's curvature along a direction that the optimiser's model gave, so its size is a lower limit. Stiff vibrations are the harmonic ones above 1300 cm⁻¹, of the atoms around the reacting bonds alone. Bader's charges are left out where their basins were doubtful, and on a slab with covalent bonds between like atoms, where their signs can mislead. Löwdin's are on another scale, and are too positive by the electrons that their orbitals miss, as their mean shows. A slab's gap and edges are those of the whole thin slab at its k-points, surface states and underside included, so they aren't the material's own. Those points omit Γ, so they can overstate even the slab's gap, and serve only to compare states. Where a molecule has no bound empty level, its LUMO is a state of its box. The dipole is the whole cell's, and is positive where its positive end is on top.", "in_order": [{"state": "the surface before the step", "is": "a minimum", "energy_eV": 0.0, "lengths_Å": {"Cl162–H161": 2.62, "Ge12–H161": 1.52, "Ge11–Ge12": 4.29, "Ge11–Cl162": 2.19}, "stiff_vibrations_per_cm": [2054, 2076, 2147], "bonded_neighbours_Å": {"Ge11": "H145 1.54, Cl162 2.19, Si27 2.39, Si23 2.39", "Ge12": "H161 1.52, H146 1.54, Si24 2.38, Si28 2.38", "H161": "Ge12 1.52", "Cl162": "Ge11 2.19"}, "loewdin_charges_e": {"Ge11": 0.35, "Ge12": 0.12, "H161": -0.01, "Cl162": -0.27, "mean of all atoms": 0.04}, "gap_eV": {"r²SCAN+rVV10": 1.99, "HSE06-D3(BJ)": 2.45}, "band_edges_from_the_vacuum_eV": {"r²SCAN+rVV10": {"highest_filled": -5.54, "lowest_empty": -3.55}, "HSE06-D3(BJ)": {"highest_filled": -5.8, "lowest_empty": -3.35}}, "dipole_e_Å": -0.01}, {"state": "the path's start", "is": "a minimum", "energy_eV": 1.38, "lengths_Å": {"Cl162–H161": 2.71, "Ge12–H161": 1.7, "Ge11–Ge12": 3.31, "Ge11–Cl162": 3.04}, "other_bonds_since_the_reactants": "Ge11–H161 formed"}, {"state": "the saddle", "is": "a saddle", "energy_eV": 1.68, "lengths_Å": {"Cl162–H161": 1.97, "Ge12–H161": 1.78, "Ge11–Ge12": 3.05, "Ge11–Cl162": 3.23}, "angles_deg": {"Ge12–H161–Cl162": 119, "Ge11–Cl162–H161": 29}, "imaginary_wavenumber_per_cm": 605, "stiff_vibrations_per_cm": [1381, 2100, 2102], "bonded_neighbours_Å": {"Ge11": "H145 1.53, H161 1.77, Si23 2.38, Si27 2.39, Ge12 3.05", "Ge12": "H146 1.53, H161 1.78, Si24 2.38, Si28 2.39, Ge11 3.05", "H161": "Ge11 1.77, Ge12 1.78", "Cl162": "none"}, "loewdin_charges_e": {"Ge11": 0.24, "Ge12": 0.24, "H161": 0.06, "Cl162": -0.55, "mean of all atoms": 0.04}, "gap_eV": {"r²SCAN+rVV10": 1.84, "HSE06-D3(BJ)": 2.36}, "dipole_e_Å": -0.31}, {"state": "the path's end", "is": "a minimum", "energy_eV": 0.32, "lengths_Å": {"Cl162–H161": 1.28, "Ge12–H161": 3.09, "Ge11–Ge12": 2.5, "Ge11–Cl162": 4.14}, "stiff_vibrations_per_cm": [2042, 2049, 2901], "bonded_neighbours_Å": {"Ge11": "H145 1.54, Si23 2.39, Si27 2.39, Ge12 2.50", "Ge12": "H146 1.54, Si24 2.39, Si28 2.39, Ge11 2.50", "H161": "Cl162 1.28", "Cl162": "H161 1.28"}, "loewdin_charges_e": {"Ge11": 0.04, "Ge12": 0.04, "H161": 0.26, "Cl162": -0.18, "mean of all atoms": 0.04}, "gap_eV": {"r²SCAN+rVV10": 1.99, "HSE06-D3(BJ)": 2.44}, "dipole_e_Å": 0.07}, {"state": "the surface after the step", "is": "a minimum", "lengths_Å": {"Ge11–Ge12": 2.49}, "stiff_vibrations_per_cm": [2061, 2067], "bonded_neighbours_Å": {"Ge11": "H145 1.54, Si23 2.39, Si27 2.39, Ge12 2.49", "Ge12": "H146 1.54, Si24 2.39, Si28 2.39, Ge11 2.49"}, "loewdin_charges_e": {"Ge11": 0.05, "Ge12": 0.05, "mean of all atoms": 0.04}, "gap_eV": {"r²SCAN+rVV10": 1.99, "HSE06-D3(BJ)": 2.44}, "band_edges_from_the_vacuum_eV": {"r²SCAN+rVV10": {"highest_filled": -5.37, "lowest_empty": -3.38}, "HSE06-D3(BJ)": {"highest_filled": -5.62, "lowest_empty": -3.17}}, "dipole_e_Å": 0.21}, {"state": "the leaving gas", "is": "a molecule of HCl", "lengths_Å": {"Cl162–H161": 1.28}, "stiff_vibrations_per_cm": [2970], "bonded_neighbours_Å": {"H161": "Cl162 1.28", "Cl162": "H161 1.28"}, "loewdin_charges_e": {"H161": 0.28, "Cl162": -0.19, "mean of all atoms": 0.05}, "homo_lumo_gap_eV": {"r²SCAN+rVV10": 7.77, "HSE06-D3(BJ)": 8.29}}]}, "structures": {"about": "Positions in Å of the reacting groups and the atoms that hold them, with the vacuum along +z. The slab is periodic in its plane, so two bonded atoms may be printed a cell apart. The minima and saddles are r²SCAN+rVV10's.", "the path's start": "Ge11 7.96 7.67 15.06; Ge12 11.26 7.67 15.06; Si23 7.75 5.69 13.73; Si24 11.47 5.69 13.73; Si27 7.77 9.70 13.83; Si28 11.45 9.70 13.83; H145 7.37 7.53 16.47; H146 11.84 7.53 16.47; H161 9.61 7.32 15.24; Cl162 9.61 9.49 16.86", "the saddle": "Ge11 8.08 7.66 15.03; Ge12 11.13 7.66 15.03; Si23 7.80 5.69 13.73; Si24 11.42 5.69 13.72; Si27 7.78 9.69 13.81; Si28 11.44 9.69 13.82; H145 7.42 7.53 16.41; H146 11.78 7.53 16.41; H161 9.60 8.11 15.81; Cl162 9.61 9.56 17.15", "the path's end": "Ge11 8.36 7.68 15.02; Ge12 10.86 7.68 15.02; Si23 7.79 5.73 13.76; Si24 11.43 5.73 13.76; Si27 7.79 9.64 13.77; Si28 11.43 9.64 13.77; H145 7.80 7.66 16.45; H146 11.42 7.66 16.45; H161 9.65 8.54 17.72; Cl162 9.63 9.58 18.48"}, "notes_on_the_results": {"doubts": ["As relaxed, the path's start differs from the surface as it was built and described: it has lost 1 Ge–Cl bond.", "The path's start lies 1.38 eV above the surface before the step. No path up to it was converged, so a higher saddle may lie there."]}, "run_times": ["relaxations with the learned potential PET-MAD and D3(BJ) (162 atoms): 54 s on 8 vCPUs (AMD EPYC).", "search for the step's paths with the learned potential PET-MAD and D3(BJ) (162 atoms): 769 s on 16 vCPUs (AMD EPYC).", "r²SCAN+rVV10 relaxation in our DFT code, with the learned potential PET-MAD choosing the steps, 2 runs (160 to 162 atoms): 66 to 84 s each on 16 vCPUs (AMD EPYC, Intel Xeon).", "r²SCAN+rVV10 single point in our DFT code, with a search for lower electronic states, 6 runs (160 to 162 atoms): 90 to 384 s each on 16 vCPUs (AMD EPYC).", "r²SCAN+rVV10 search for saddles and their ends in our DFT code, with the learned potential PET-MAD choosing the steps (162 atoms): 909 s on 16 vCPUs (AMD EPYC).", "r²SCAN+rVV10 relaxation of a molecule in our DFT code, with the learned potential PET-MAD choosing the steps (2 atoms): 15 s on 8 vCPUs (AMD EPYC).", "r²SCAN+rVV10 single point of a molecule in our DFT code, with a search for lower electronic states (2 atoms): 13 s on 8 vCPUs (AMD EPYC).", "rev-vdW-DF2 single point of a molecule in our DFT code, with a search for lower electronic states (2 atoms): 11 s on 8 vCPUs (AMD EPYC).", "RPBE single point of a molecule in our DFT code, with a search for lower electronic states (2 atoms): 8 s on 8 vCPUs (AMD EPYC).", "HSE06-D3(BJ) single point of a molecule in our DFT code, with a search for lower electronic states (2 atoms): 12 s on 8 vCPUs (AMD EPYC).", "ωB97M-V single point of a molecule in our DFT code, with a search for lower electronic states (2 atoms): 45 s on 8 vCPUs (AMD EPYC).", "rev-vdW-DF2 single point in our DFT code, with a search for lower electronic states (162 atoms): 83 s on 16 vCPUs (AMD EPYC).", "RPBE single point in our DFT code, with a search for lower electronic states (162 atoms): 68 s on 16 vCPUs (AMD EPYC).", "HSE06-D3(BJ) single point in our DFT code, with a search for lower electronic states (162 atoms): 23 s on one H200.", "ωB97M-V single point in our DFT code, with a search for lower electronic states (162 atoms): 73 s on one H200.", "rev-vdW-DF2 single points on 3 structures in our DFT code, with a search for lower electronic states (162 atoms): 190 s on 16 vCPUs (AMD EPYC).", "RPBE single points on 3 structures in our DFT code, with a search for lower electronic states (162 atoms): 198 s on 16 vCPUs (AMD EPYC).", "HSE06-D3(BJ) single points on 3 structures in our DFT code, with a search for lower electronic states (162 atoms): 67 s on one H200.", "ωB97M-V single points on 3 structures in our DFT code, with a search for lower electronic states (162 atoms): 203 s on one H200.", "r²SCAN+rVV10 force constants by finite differences in our DFT code, 4 runs (160 to 162 atoms): 658 to 1,134 s each on 16 vCPUs (AMD EPYC, Intel Xeon).", "r²SCAN+rVV10 force constants by finite differences in our DFT code (2 atoms): 34 s on 8 vCPUs (AMD EPYC).", "single points of a molecule or a capped cluster in HSE06-D3(BJ), ωB97M-V, r²SCAN+rVV10, in a triple-zeta basis, in our DFT code, 5 runs (2 to 25 atoms): 6 to 57 s each on 8 vCPUs (AMD EPYC).", "CCSD(T) of a molecule or a capped cluster in a triple-zeta basis, with MP2 in a quadruple-zeta one, in our DFT code, 4 runs (23 to 25 atoms): 152 to 226 s each on 32 vCPUs (AMD EPYC, Intel Xeon).", "CCSD(T) of a molecule or a capped cluster in a triple-zeta basis, with MP2 in a quadruple-zeta one, in our DFT code (2 atoms): 6 s on 8 vCPUs (AMD EPYC)."]}